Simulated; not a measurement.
{"formula": "Ca2Cr2O5", "space_group": "Ima2", "property": "refractive index and optical absorption", "method": {"name": "r²SCAN+U by independent particles, moved to HSE06's gap, without excitons, local fields, phonons or spin–orbit coupling", "program": "dft", "known_error": "We have no test on magnets, and in our tests on 54 other crystals with direct gaps over 1.2 eV, it missed the refractive index measured below the gap by 3% on average."}, "notes": ["The onsets share the error of HSE06's gap. In our tests on 44 magnetic insulators of 3d metals, HSE06 missed the measured gap, mostly an edge of absorption, by 0.7 eV on average, and was usually too wide.", "The remaining notes are on the crystal's structure and ground state.", "In our tests on oxides, the gap in r²SCAN with a U missed measured ones by 0.5 eV on average, and was about as often too wide as too narrow.", "r²SCAN+U can choose the wrong magnetic order, or give one to a crystal that really has none."], "caution": "Some of these results are doubtful; see the notes after them.", "values": {"refractive_index_at_long_wavelengths": 2.05, "electronic_permittivity": 4.21, "refractive_index_at_589_nm": 2.14, "refractive_index_at_589_nm_by_polarisation": {"along a": 2.34, "along b": 2.02, "along c": 2.03}, "birefringence_at_long_wavelengths": 0.216, "birefringence_at_589_nm": 0.32, "abbe_number": null, "onset_of_direct_absorption_at_1_per_μm_eV": 2.68, "onset_above_band_gap_eV": 0.22, "onset_of_direct_absorption_at_10_per_μm_eV": 4.13, "direct_absorption_at_589_nm_per_μm": 0, "efficiency_of_an_ideal_solar_cell_0.5_μm_thick_by_direct_absorption_percent": 8.7}, "structure": {"cell": {"a": 14.945, "b": 5.521, "c": 5.341}, "sites": [["Ca", "8c", 0.1039, 0.0213, 0], ["Cr", "4a", 0, 0, 0.4953], ["Cr", "4b", 0.25, 0.5663, 0.0489], ["O", "4b", 0.25, 0.6197, 0.4026], ["O", "8c", 0.013, 0.7483, 0.2466], ["O", "8c", 0.1357, 0.0576, 0.4856]], "relaxed_in": "r²SCAN+U (U = 1 eV on Cr)", "starting_structure": "a calculated one from the Materials Project"}, "ground_state": {"method": "r²SCAN+U", "program": "dft", "energy_above_hull_meV_per_atom": 157, "magnetic_order": "antiferromagnetic"}, "notes_on_the_results": {"notes": ["Every transition is moved up by 1.33 eV, which makes the least direct gap 2.48 eV, as in HSE06. The band gap in HSE06 is 2.46 eV, and without phonons nothing is absorbed between the two.", "The transition across r²SCAN+U's least direct gap is forbidden or nearly so: its Kane energy 2|p|²/m is under 0.01 eV. No transition at that point up to 3.0 eV higher has a mean Kane energy of 1 eV.", "Some polarisation reaches 1 per μm at 2.66 eV, and at 3.92 eV all of them do, a spread of 1.26 eV. By axis, it is first reached at 2.66 eV along a, 3.90 eV along b and 3.12 eV along c.", "Up to 9 eV, the mean ε₂, smoothed, has peaks of 2.9 at 5.6 eV and 5.0 at 8.7 eV.", "The mean index rises by 0.1059 from 656 to 486 nm, for an Abbe number of 10.7, which doesn't count, since the crystal absorbs at or near those wavelengths.", "Sunlight (AM1.5G) offers 6.8 mA/cm² above the band gap of 2.46 eV, of which a film 500 nm thick on a mirror, with no reflection at its front, absorbs 4.4. With only the radiative loss of a perfect absorber with that gap, a film's efficiency would be 8.7%. That is as uncertain as the absorption near the edge.", "The shift exceeds the gap that it corrects, so the strength of the absorption near the edge is uncertain. Where that absorption is strong, the index is uncertain too, even at long wavelengths. In a magnet one shift for all transitions is crude, and those within an ion's own shell, which colour many such crystals, are missing."]}, "run_times": {"this_property": ["HSE06 single point with band energies (36 atoms, 18 k-points, bands at 2 k-points, spin-polarised): 93 s on 16 vCPUs (AMD EPYC).", "r²SCAN+U single point with independent-particle optics, 2 runs (36 atoms, 100 k-points, spin-polarised): 2.5 min (1 k-point for the optics, 125 empty bands) and 43 min (179 empty bands) on 16 vCPUs (AMD EPYC).", "Together these used 13 vCPU-hours."]}}